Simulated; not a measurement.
{"formula": "KZn2(BO3)Cl2", "space_group": "R32", "property": "piezoelectric response", "method": {"name": "r²SCAN, from the Berry phases and stresses of strained cells, the Born charges and the vibrations at Γ, at 0 K", "program": "dft", "known_error": "In our tests of r²SCAN on three crystals like wurtzite, d₃₃ was 2 to 20% from the measured one, and a soft crystal's coefficients, or those whose electrons' and atoms' parts largely cancel, can be much further off."}, "notes": ["The coefficients are the independent ones of one domain, in Voigt's notation, with x along a and y in the plane of a and b. e is for a held strain, and d for a free crystal. Both change sign in the inverted crystal.", "The remaining notes are on the crystal's structure and ground state.", "The gap in r²SCAN is typically 20 to 30% too narrow, by our tests."], "values": {"largest_longitudinal_e_C_per_m2": 0.13, "largest_longitudinal_d_pC_per_N": 2.5, "largest_shear_d_pC_per_N": 6.6, "size_of_hydrostatic_d_pC_per_N": 0.0, "largest_longitudinal_g_mV_m_per_N": 60.7, "largest_thickness_coupling_k2_percent": 0.4, "largest_shear_thickness_coupling_k2_percent": 1.5, "largest_clamped_film_e31f_C_per_m2": 0.18, "largest_harvesting_figure_GPa": 0.83, "e_C_per_m2": {"e11": 0.13, "e14": -0.02}, "d_pC_per_N": {"d11": 2.5, "d14": -5.6}, "elastic_constants_GPa": {"C11": 95.8, "C12": 38.4, "C13": 19.5, "C33": 28.4, "C44": 7.0, "C14": 3.2}}, "structure": {"cell": {"a": 4.948, "c": 26.383}, "sites": [["K", "3a", 0, 0, 0], ["Zn", "6c", 0, 0, 0.1944], ["B", "3b", 0, 0, 0.5], ["O", "9e", 0.2774, 0, 0.5], ["Cl", "6c", 0, 0, 0.2798]], "relaxed_in": "r²SCAN", "starting_structure": "a calculated one from the Materials Project"}, "ground_state": {"method": "r²SCAN", "program": "dft", "energy_above_hull_meV_per_atom": 0, "magnetic_order": "none"}, "notes_on_the_results": {"notes": ["The longitudinal e is largest in size along a, at +0.13 C/m². Of that, −0.19 comes from the electrons with the atoms held, and +0.32 from the atoms' shifts, to which the vibration at 394 cm⁻¹ (63% O, 24% Zn and 13% B, by kinetic energy) gives +0.24.", "A plate's most nearly longitudinal thickness vibration has a coupling k² of up to 0.4%, with the plate's normal along a. Along it, the static permittivity with the cell held is 4.6, and the stiffness against stretching is 96 GPa. A shear thickness vibration's k² is up to 1.5%, with the normal along (x, y, z) = (0.00, −0.98, 0.20). Its motion is along (x, y, z) = (1.00, 0.00, 0.00), with an e of 0.13 C/m² in size and a stiffness at zero field of 26.6 GPa. The static permittivity along that normal is 4.7.", "In a film that its substrate holds in the plane, the transverse coefficient e₃₁,f, which is the charge on its faces for a stretch in the plane, is up to 0.18 C/m² in size, with the film's normal along a. With that normal, e₃₁,f is −0.18 C/m² for a stretch along (x, y, z) = (0.00, 0.99, 0.17), against −0.02 for one across that. Of the −0.18, +0.26 comes from the electrons with the atoms held, and −0.44 from the atoms' shifts, to which the vibration at 394 cm⁻¹ (63% O, 24% Zn and 13% B, by kinetic energy) gives −0.33. The harvesting figure e₃₁,f²/ε is up to 0.83 GPa, with the normal along a, where the film's relative permittivity is 4.7.", "In size, the largest longitudinal d is 2.5 pC/N, along a. The largest voltage coefficient g of a plate with electrodes on its faces, which is d over the free crystal's permittivity, both along its normal, is 60.7 mV m/N, along a. The largest shear coefficient of any cut is 6.6 pC/N in size, with the field along (x, y, z) = (0.00, 0.93, 0.36), and the shear in the plane normal to the field. The crystal isn't polar, so an equal pressure on all sides gives no polarisation."]}, "run_times": {"this_property": ["r²SCAN DFPT Γ-point phonons, permittivity and Born charges with their ground state (9 atoms, 50 k-points, further k-points of its own for the field's response): 16 s on 16 vCPUs (AMD EPYC).", "r²SCAN single point with Berry-phase polarisation, 5 runs (9 atoms, 5×5×5 k-mesh): 7 to 15 s each on 4 vCPUs (AMD EPYC), summing to 61 s.", "Together these used 8.3 vCPU-minutes."]}}